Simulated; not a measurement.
{"formula": "Na3AsO3S", "space_group": "R3c", "property": "effective masses", "method": {"name": "r²SCAN without spin–orbit coupling or phonons, as the bare bands' conductivity masses, averaged over each edge's carriers at 300 K", "program": "The DFT code and BoltzTraP2 26.3.1", "known_error": "We have no test on bands as narrow as its holes', whose masses depend strongly on the functional, and whose real carriers often hop as small polarons, while in our tests the electrons' masses of 12 semiconductors were 8% off HSE06's."}, "notes": ["A carrier's mass is the harmonic mean over directions.", "The distance to the next band is the least at one k-point, among the states within 0.1 eV of the edge.", "The remaining notes are on the crystal's structure and ground state.", "The gap in r²SCAN is typically 20 to 30% too narrow, by our tests."], "structure": {"cell": {"a": 8.596, "c": 11.868}, "sites": [["Na", "18b", 0.0091, 0.3168, 0], ["As", "6a", 0, 0, 0.2782], ["O", "18b", 0.0074, 0.1901, 0.8242], ["S", "6a", 0, 0, 0.0949]], "relaxed_in": "r²SCAN", "starting_structure": "a calculated one, made by putting other elements into a structure from the Materials Project or the Crystallography Open Database and relaxing it with the learned potential PET-OMat"}, "values": {"electron_mass_mₑ": 0.44, "electron_masses_by_direction_mₑ": {"in the ab plane": 0.48, "along c": 0.38}, "electron_density_of_states_mass_mₑ": 0.43, "effective_density_of_conduction_states_at_300_K_per_cm3": 7.1e+18, "conduction_bottom_at": "Γ", "distance_to_the_next_conduction_band_eV": 1.37, "hole_mass_mₑ": 5.5, "hole_masses_by_direction_mₑ": {"in the ab plane": 18, "along c": 2.3}, "hole_density_of_states_mass_mₑ": 15, "effective_density_of_valence_states_at_300_K_per_cm3": 1.4e+21, "valence_top_at": "Γ", "distance_to_the_next_valence_band_eV": 0.0}, "ground_state": {"method": "r²SCAN", "program": "dft", "energy_above_hull_meV_per_atom": 1, "magnetic_order": "none"}, "notes_on_the_results": {"notes": ["Two bands meet at the valence top, to within 5 meV."]}, "run_times": {"this_property": ["r²SCAN single point with band energies, 3 runs (16 atoms, 50 k-points): from 8 s (bands at 1 k-point) to 17 s (bands at 27 k-points) on 4 vCPUs (Intel Xeon), summing to 42 s.", "r²SCAN single point with band energies, 4 runs (16 atoms, 50 k-points): from 23 s (bands at 179 k-points) to 37 s (bands at 255 k-points) on 16 vCPUs, summing to 1.9 min.", "BoltzTraP2, band interpolation and Boltzmann transport (16 atoms, 6 bands, 464 irreducible k-points): 15 s on 4 vCPUs (AMD EPYC).", "Together these used 35 vCPU-minutes."]}}